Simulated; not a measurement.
{"formula": "La5Ir4Sn10", "space_group": "P4/mbm", "property": "surface energy and work function", "of": {"face": "(1 0 0)", "terminations": ["Sn, with La at 0.62 Å beneath it as cut", "Sn, with La at 0.19 Å beneath it as cut"]}, "method": {"name": "r²SCAN on a slab", "program": "dft", "known_error": "In our r²SCAN tests, work functions were 0.2 eV too low on average and up to 0.7 (37 faces of 16 crystals), and five elements' mean surface energies within 21% of measurement; compounds' are untested."}, "notes": ["The surface stress is rough: in our test on one face of a metal, it went from 0.8 to 1.9 N/m with the mesh and the thickness.", "The cut parts a slightly buckled plane of atoms, and a face that ends in the whole plane can have very different values.", "The cut breaks 16.4 La–Sn (3.19 to 3.64 Å), 7.5 La–Ir (3.36 to 3.68 Å), 4.5 Ir–Sn (2.69 to 2.75 Å), 4.5 La–La (4.20 to 4.26 Å) and 4.5 Sn–Sn (2.95 to 3.29 Å) bonds per nm², for the two new faces together.", "The slab's two sides differ, so its energy and stress are their means, and any pair of numbers is in the order of the terminations.", "The slab is bare and stoichiometric. A learned potential (PET-OMat) chose its cut and starting positions, from which r²SCAN relaxed it, with its middle held. A reconstruction may have been missed, and no other thickness was tried.", "The values leave out spin–orbit coupling."], "structure": {"cell": {"a": 14.196, "c": 4.719}, "sites": [["La", "2a", 0, 0, 0], ["La", "4h", 0.1109, 0.6109, 0.5], ["La", "4h", 0.3229, 0.8229, 0.5], ["Ir", "8i", 0.0272, 0.2453, 0], ["Sn", "4g", 0.4295, 0.9295, 0], ["Sn", "8i", 0.1546, 0.8015, 0], ["Sn", "8j", 0.0018, 0.1636, 0.5]], "relaxed_in": "r²SCAN", "starting_structure": "a calculated one from the Materials Project", "slab": {"atoms": 38, "thickness_A": 14.2, "surface_cell": {"a": 4.72, "b": 14.2, "gamma": 90.0}}}, "values": {"mean_surface_energy_J_per_m2": 1.08, "work_function_eV": [4.06, 3.48], "mean_tensile_surface_stress_averaged_over_directions_N_per_m": 1.6, "outer_atoms_move_out_from_slab_middle_A": [{"Sn": -0.11}, {"Sn": -0.23}]}, "ground_state": {"method": "r²SCAN", "program": "dft", "energy_above_hull_meV_per_atom": 12, "magnetic_order": "none"}, "notes_on_the_results": {"notes": ["Another cut of this face gives 1.09 J/m², as the mean of its two sides.", "Another cut of this face gives 1.13 J/m²."]}, "run_times": {"this_property": ["The learned potential PET-OMat, first guess at the structure, which DFT may not use (38 atoms): 10 s on 4 vCPUs (Intel Xeon).", "The learned potential PET-OMat, screening and relaxations of candidate slabs, 4 runs: from 2.4 min (at most 112 atoms, 1 face) to 3.4 min (at most 144 atoms, 4 faces) on 16 vCPUs (AMD EPYC), summing to 11 min.", "r²SCAN relaxation in a fixed cell, 7 runs (cell with vacuum): from 2.1 min (76 atoms, 16 k-points, 6 steps) to 16 min (76 atoms, 16 k-points, 11 steps) on 16 vCPUs (AMD EPYC), summing to 51 min.", "r²SCAN single point, 12 runs: from 2.1 min (38 atoms, 252 k-points) to 6.3 min (76 atoms, 24 k-points, cell with vacuum) on 16 vCPUs (AMD EPYC), summing to 46 min.", "Together these used 29 vCPU-hours.", "These runs were for 7 cuts of its faces together."]}}